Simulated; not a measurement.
{"material": "amorphous Al₀.₆Hf₀.₄O₁.₇ on SiGe", "family": "amorphous insulators on silicon, germanium and other cubic channels", "design": {"channel": "SiGe", "host": "Al", "guest": "Hf", "share": 0.4, "nitrogen": 0}, "what": "one cell of amorphous Al₀.₆Hf₀.₄O₁.₇", "formula": "Al24Hf16O68", "method": "Quenched from the melt with the learned potential PET-MAD, which also gave the vibrations, and relaxed with its cell in r²SCAN (our DFT code). The gap with vibrations is from one snapshot, so its difference from the gap at rest is noisy. A gap is at Γ. It passes over one filled level for every 20 anions, and up to as many empty ones that are spread over fewer than ten atoms. The optical permittivity is from r²SCAN in VASP.", "check_against_measurements": {"summary": "This method failed its check, against internal photoemission from one group on 12 channels and photoemission from seven groups on silicon. Between channels, a change in the insulator's conduction edge over the channel's valence edge was 0.68 eV off (root mean square), where 0.5 was allowed and predicting no change gives 0.70. A change of insulator was 0.69 eV off for electrons, against 0.64, and 0.87 for holes, against 0.92. Without silica, both were about twice as far off as predicting no change. Against internal photoemission, the conduction edges of insulators other than silica lay 0.5 eV too low on silicon, on average, and 0.5 eV too high on germanium. Barriers for holes were 0.7 eV too high on average, and Al₂O₃'s and HfO₂'s on silicon 0.9 to 2.3 eV too high. Nine of the alloy channels weren't compared, SiGe among them. The channel's gap, which the barrier for electrons subtracts, is unchecked, as are the density, the permittivity and the bonds.", "properties": {}}, "caveats": ["By our own rule, a cell is partly crystallised if its cations' strongest Bragg peak is over half a perfect crystal's. Glassy ones have 0.15 to 0.4 of it, and some lie between.", "The hybrid's gaps of these glasses can miss those of real films by about 2 eV either way. Silica's is 9.9 eV against a measured 8.9 (Afanas'ev and Stesmans, 2000)."], "quench_ps": 13.8, "partly_crystallised": false, "density_g_cm3": 5.532, "optical_permittivity_zz": 3.193, "gap_ev": {"r2scan": 4.42, "hse06": 5.5, "dielectric_dependent_pbe0": 6.861, "dielectric_dependent_pbe0_with_vibrations": 6.713}, "cations": {"Al": {"anions_around": 4.333, "median_bond_angstrom": 1.79}, "Hf": {"anions_around": 6.125, "median_bond_angstrom": 2.109}}, "largest_force_left_ev_angstrom": 0.037, "structure_from_learned_potential": {"lattice_angstrom": [[11.085, 0.0, 0.0], [0.0, 11.085, 0.0], [0.0, 0.0, 11.085]], "sites_fractional": [["Hf", 0.856, 0.1259, 0.8857], ["Al", 0.2473, 0.87, 0.192], ["Hf", 0.1628, 0.1201, 0.7091], ["O", 0.0717, 0.1366, 0.3482], ["Al", 0.4613, 0.0899, 0.3466], ["O", 0.4184, 0.7203, 0.7529], ["Al", 0.9439, 0.6495, 0.244], ["Hf", 0.3029, 0.8454, 0.694], ["O", 0.5889, 0.1832, 0.3361], ["O", 0.6235, 0.4872, 0.6843], ["O", 0.9447, 0.34, 0.153], ["Hf", 0.6618, 0.8951, 0.8131], ["O", 0.5593, 0.7457, 0.0948], ["O", 0.4086, 0.3854, 0.7321], ["O", 0.801, 0.5935, 0.5527], ["O", 0.1893, 0.0622, 0.5348], ["Hf", 0.1605, 0.6561, 0.0535], ["O", 0.6743, 0.7494, 0.6976], ["Al", 0.5322, 0.2654, 0.0119], ["Hf", 0.7809, 0.3927, 0.2125], ["Al", 0.1153, 0.6018, 0.6204], ["Al", 0.8741, 0.2406, 0.6486], ["O", 0.0472, 0.5242, 0.9666], ["O", 0.7858, 0.0118, 0.7569], ["Hf", 0.0811, 0.3482, 0.0022], ["O", 0.8059, 0.2211, 0.301], ["O", 0.2069, 0.0933, 0.8882], ["Al", 0.295, 0.7832, 0.4052], ["Al", 0.9049, 0.497, 0.4749], ["O", 0.3971, 0.1709, 0.49], ["O", 0.9121, 0.7563, 0.3511], ["O", 0.1788, 0.8869, 0.3457], ["O", 0.8244, 0.6365, 0.8571], ["O", 0.3854, 0.8442, 0.2847], ["O", 0.1993, 0.275, 0.627], ["Hf", 0.5863, 0.3189, 0.7581], ["O", 0.6331, 0.7934, 0.3358], ["Al", 0.8655, 0.8833, 0.0746], ["O", 0.3218, 0.1427, 0.2858], ["Al", 0.0431, 0.2574, 0.2505], ["Hf", 0.7146, 0.6647, 0.0095], ["O", 0.9851, 0.1476, 0.7131], ["O", 0.2369, 0.3502, 0.9222], ["O", 0.9839, 0.6079, 0.7071], ["O", 0.669, 0.4207, 0.4143], ["Hf", 0.3927, 0.0524, 0.9044], ["Al", 0.4814, 0.0793, 0.5942], ["O", 0.873, 0.7219, 0.1123], ["O", 0.5159, 0.9915, 0.4568], ["O", 0.7457, 0.0985, 0.0188], ["O", 0.5477, 0.6465, 0.5439], ["Al", 0.829, 0.6768, 0.6916], ["O", 0.7324, 0.513, 0.097], ["O", 0.9577, 0.9832, 0.9779], ["O", 0.644, 0.2788, 0.1237], ["O", 0.5834, 0.2146, 0.6101], ["O", 0.0802, 0.7446, 0.9047], ["O", 0.8911, 0.8243, 0.6805], ["O", 0.7706, 0.2649, 0.7727], ["O", 0.0898, 0.5943, 0.2051], ["O", 0.1061, 0.832, 0.1112], ["Al", 0.0369, 0.8537, 0.6381], ["O", 0.9847, 0.9505, 0.5232], ["O", 0.4028, 0.1805, 0.0483], ["Al", 0.1868, 0.5013, 0.3851], ["Al", 0.2918, 0.4063, 0.6289], ["Al", 0.9827, 0.6242, 0.8643], ["O", 0.8761, 0.5146, 0.3163], ["O", 0.1425, 0.2241, 0.1267], ["O", 0.2261, 0.5288, 0.6953], ["O", 0.5083, 0.3969, 0.9303], ["O", 0.3193, 0.5834, 0.9483], ["O", 0.5154, 0.9176, 0.9181], ["Al", 0.3567, 0.4411, 0.8803], ["Hf", 0.6964, 0.1076, 0.1928], ["Al", 0.6541, 0.5309, 0.5281], ["Hf", 0.2363, 0.228, 0.4411], ["O", 0.8063, 0.9487, 0.2143], ["O", 0.563, 0.9521, 0.6669], ["O", 0.3111, 0.7487, 0.098], ["O", 0.5363, 0.1729, 0.8694], ["O", 0.3792, 0.8255, 0.5337], ["O", 0.1351, 0.3585, 0.3298], ["O", 0.2963, 0.4083, 0.4707], ["O", 0.3026, 0.8692, 0.8844], ["O", 0.2618, 0.636, 0.3846], ["Al", 0.5316, 0.8405, 0.2219], ["Al", 0.2772, 0.1447, 0.1365], ["Al", 0.8388, 0.9771, 0.5978], ["Hf", 0.7016, 0.2455, 0.457], ["O", 0.8093, 0.1299, 0.5507], ["O", 0.3587, 0.0411, 0.713], ["O", 0.0603, 0.5336, 0.4874], ["O", 0.9707, 0.2557, 0.9147], ["O", 0.2639, 0.9937, 0.087], ["O", 0.1249, 0.9323, 0.745], ["Al", 0.095, 0.9991, 0.4215], ["Al", 0.5545, 0.6357, 0.7188], ["O", 0.5455, 0.003, 0.209], ["O", 0.5789, 0.6468, 0.8844], ["Al", 0.7879, 0.8464, 0.3448], ["Hf", 0.1301, 0.9255, 0.9491], ["Hf", 0.4275, 0.7365, 0.9542], ["Hf", 0.5781, 0.8317, 0.5193], ["O", 0.869, 0.3533, 0.5383], ["O", 0.1576, 0.7569, 0.6041], ["O", 0.7527, 0.8478, 0.9652], ["O", 0.7494, 0.9, 0.4919]]}, "structure_after_r2scan": {"lattice_angstrom": [[11.429, 0.416, 0.301], [0.416, 10.961, 0.155], [0.301, 0.155, 11.027]], "sites_fractional": [["Hf", 0.8548, 0.131, 0.8738], ["Al", 0.2538, 0.8561, 0.1935], ["Hf", 0.1573, 0.1222, 0.7073], ["O", 0.0746, 0.1466, 0.3498], ["Al", 0.4572, 0.0936, 0.3455], ["O", 0.431, 0.7143, 0.7614], ["Al", 0.9541, 0.6643, 0.2468], ["Hf", 0.3037, 0.8347, 0.6984], ["O", 0.5802, 0.1808, 0.3427], ["O", 0.6274, 0.4803, 0.6946], ["O", 0.9535, 0.3541, 0.1642], ["Hf", 0.6541, 0.9185, 0.8191], ["O", 0.5604, 0.7459, 0.1014], ["O", 0.4112, 0.3648, 0.7036], ["O", 0.8165, 0.5894, 0.5752], ["O", 0.1873, 0.0645, 0.5332], ["Hf", 0.1696, 0.6488, 0.0547], ["O", 0.6841, 0.7565, 0.7216], ["Al", 0.4966, 0.2532, 0.9916], ["Hf", 0.8021, 0.4154, 0.2456], ["Al", 0.1277, 0.5991, 0.6303], ["Al", 0.8769, 0.2405, 0.6328], ["O", 0.0518, 0.5224, 0.9858], ["O", 0.7851, 0.0139, 0.749], ["Hf", 0.0773, 0.3381, 0.9898], ["O", 0.7801, 0.2334, 0.2798], ["O", 0.1895, 0.0898, 0.8891], ["Al", 0.3071, 0.7833, 0.4085], ["Al", 0.9301, 0.5048, 0.4881], ["O", 0.3881, 0.1788, 0.4908], ["O", 0.9163, 0.7768, 0.3474], ["O", 0.1868, 0.8892, 0.3477], ["O", 0.8341, 0.6336, 0.8702], ["O", 0.3908, 0.8408, 0.281], ["O", 0.1938, 0.28, 0.6246], ["Hf", 0.5777, 0.3081, 0.7509], ["O", 0.64, 0.8023, 0.3374], ["Al", 0.8483, 0.887, 0.0655], ["O", 0.3204, 0.1446, 0.2851], ["Al", 0.0562, 0.2714, 0.251], ["Hf", 0.7134, 0.6631, 0.018], ["O", 0.9825, 0.1481, 0.7099], ["O", 0.2217, 0.3487, 0.8912], ["O", 0.9992, 0.6044, 0.7231], ["O", 0.6902, 0.4217, 0.4286], ["Hf", 0.3734, 0.0404, 0.9019], ["Al", 0.4699, 0.0813, 0.5936], ["O", 0.8756, 0.7236, 0.1123], ["O", 0.5008, 0.9875, 0.4581], ["O", 0.7382, 0.0986, 0.0017], ["O", 0.577, 0.6547, 0.5575], ["Al", 0.8401, 0.6793, 0.7069], ["O", 0.7312, 0.5138, 0.1215], ["O", 0.9488, 0.9756, 0.9713], ["O", 0.5869, 0.2634, 0.1064], ["O", 0.5783, 0.2026, 0.6016], ["O", 0.0813, 0.7416, 0.9121], ["O", 0.8996, 0.8214, 0.6756], ["O", 0.7648, 0.2622, 0.7553], ["O", 0.1023, 0.5965, 0.2218], ["O", 0.1184, 0.8269, 0.1145], ["Al", 0.043, 0.8558, 0.6449], ["O", 0.9918, 0.9547, 0.5266], ["O", 0.3736, 0.1754, 0.0288], ["Al", 0.1861, 0.518, 0.3692], ["Al", 0.2975, 0.3948, 0.6101], ["Al", 0.988, 0.6254, 0.8808], ["O", 0.8913, 0.5346, 0.3327], ["O", 0.1446, 0.2243, 0.122], ["O", 0.2432, 0.5195, 0.6992], ["O", 0.4794, 0.3859, 0.9032], ["O", 0.3122, 0.5796, 0.9389], ["O", 0.5004, 0.905, 0.9218], ["Al", 0.3323, 0.4458, 0.8423], ["Hf", 0.676, 0.1248, 0.1773], ["Al", 0.6792, 0.5295, 0.5458], ["Hf", 0.229, 0.2335, 0.4376], ["O", 0.7915, 0.9564, 0.2041], ["O", 0.5595, 0.9562, 0.6682], ["O", 0.3169, 0.7252, 0.1076], ["O", 0.5267, 0.1505, 0.8577], ["O", 0.3846, 0.8148, 0.5376], ["O", 0.1383, 0.3689, 0.3257], ["O", 0.2906, 0.4098, 0.4549], ["O", 0.2956, 0.8589, 0.889], ["O", 0.2696, 0.6413, 0.3822], ["Al", 0.5362, 0.8468, 0.225], ["Al", 0.273, 0.1336, 0.1405], ["Al", 0.8412, 0.9743, 0.5917], ["Hf", 0.6895, 0.2368, 0.4513], ["O", 0.8158, 0.1348, 0.5367], ["O", 0.3474, 0.0336, 0.7107], ["O", 0.0744, 0.5477, 0.4948], ["O", 0.9553, 0.2584, 0.9202], ["O", 0.2666, 0.9849, 0.0881], ["O", 0.1245, 0.9313, 0.7476], ["Al", 0.1, 0.0049, 0.4236], ["Al", 0.5737, 0.638, 0.7344], ["O", 0.5389, 0.0106, 0.2086], ["O", 0.5863, 0.6295, 0.9007], ["Al", 0.7852, 0.8597, 0.3389], ["Hf", 0.1227, 0.9227, 0.9526], ["Hf", 0.4313, 0.7254, 0.9616], ["Hf", 0.5857, 0.8372, 0.5239], ["O", 0.9081, 0.3557, 0.5317], ["O", 0.1668, 0.7528, 0.6147], ["O", 0.7412, 0.8473, 0.9654], ["O", 0.748, 0.9108, 0.4906]]}, "run_times": ["r²SCAN and HSE06 on the channel's crystal in our DFT code (8 atoms): 40 s on 16 vCPUs (AMD EPYC).", "melt, quench and vibrations of the glass with PET-MAD, 6 runs (108 atoms): 1,012 to 2,528 s each on 4 vCPUs (AMD EPYC, Intel Xeon).", "r²SCAN relaxation of the glass in our DFT code, 6 runs (108 atoms): 90 to 277 s each on 16 vCPUs (AMD EPYC, Intel Xeon).", "levels of the glass in our DFT code, once with HSE06 and twice with dielectric-dependent PBE0, 6 runs (108 atoms): 257 to 540 s each on 16 vCPUs (AMD EPYC, Intel Xeon).", "melt and quench of the insulator on the channel with PET-MAD, 10 runs (239 atoms): 541 to 3,159 s each on 16 vCPUs (AMD EPYC, Intel Xeon).", "r²SCAN relaxation of the stack in our DFT code, 10 runs (239 atoms): 146 to 323 s each on 16 vCPUs (AMD EPYC, Intel Xeon)."]}